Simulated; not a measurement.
{"formula": "Sr5Rh14B10", "space_group": "Fmmm", "property": "optical response and colour of a metal", "method": {"name": "r²SCAN", "program": "dft", "known_error": "In our tests on 21 metals, its reflectance near 633 nm missed the measured one by 4 percentage points in the median, but by 19 to 28 in copper, TiN and AuAl₂, and in an earlier test by 38 in VN."}, "notes": ["The spectrum is that of independent particles, without local fields or spin–orbit coupling. The free electrons' damping isn't calculated, but taken as 0.1 eV. The transitions between bands are smeared by 0.1 eV, and their lifetimes, which would smooth peaks and dips, are left out.", "A reflectance is a flat surface's at normal incidence, and the colour is that of its mirror reflection in daylight. They and ε are means over polarisations. The film is free-standing and has that mean ε, and the sunlight is AM1.5G. The sphere is far smaller than the wavelength, and a value for a range is a mean over photon energy.", "The lowest plasmon is taken as the first energy at which ε₁ rises through zero with an ε₂ under 2, or under 5 if that zero is sharp. The strongest peak of energy loss can lie far higher. Over 8 eV ε₁ often grazes zero, so the plasmon can be many eV wide, and another zero could have counted. Its energy hasn't been tested against measurement."], "structure": {"cell": {"a": 5.607, "b": 9.872, "c": 28.833}, "sites": [["Sr", "4a", 0, 0, 0], ["Sr", "8i", 0, 0, 0.1044], ["Sr", "8i", 0, 0, 0.2111], ["Rh", "8f", 0.25, 0.25, 0.25], ["Rh", "8i", 0, 0, 0.3474], ["Rh", "8i", 0, 0, 0.4495], ["Rh", "16j", 0.25, 0.25, 0.0507], ["Rh", "16j", 0.25, 0.25, 0.1515], ["B", "8h", 0, 0.3339, 0], ["B", "16m", 0, 0.1653, 0.3989], ["B", "16m", 0, 0.1659, 0.2983]], "relaxed_in": "r²SCAN", "starting_structure": "a measured one from the Crystallography Open Database"}, "values": {"unscreened_plasma_energy_of_free_electrons_eV": 2.47, "least_unscreened_plasma_energy_over_polarisations_eV": 2.18, "polarisation_of_plasmon_and_onset": "along a", "lowest_plasmon_eV": 13.22, "interband_onset_eV": null, "reflectance_percent": {"450 nm": 42, "550 nm": 47, "633 nm": 49, "650 nm": 49}, "permittivity_at_633_nm": {"ε1": 2.0, "ε2": 17}, "interband_ε2": {"0.5 eV": 59, "0.75 eV": 39, "1 eV": 30, "1.25 eV": 25, "1.5 eV": 20, "2 eV": 17, "3 eV": 11, "5 eV": 7.2}, "colour_CIELAB": {"L*": 74, "a*": 0, "b*": 6, "C*": 6}, "sunlight_absorbed_by_an_opaque_piece_percent": 49, "daylight_through_a_10_nm_film_percent": 30, "width_of_hyperbolic_range_eV": 0.0, "absorption_of_a_small_sphere_in_water_um2_per_um3": {"400 to 700 nm": 17, "700 to 1350 nm": 6.1}, "mean_interband_ε2_from_800_to_2500_nm": 32}, "ground_state": {"method": "r²SCAN", "program": "dft", "energy_above_hull_meV_per_atom": 0, "magnetic_order": "none"}, "notes_on_the_results": {"notes": ["The free electrons' plasma energy is 2.47 eV (2.8 along a, 2.4 along b and 2.2 along c). The plasmon is given for light polarised along a, where the crystal conducts best. That polarisation's ε₁ first rises through zero at 0.45 eV, but with an ε₂ of 43 that is too damped to count as a plasmon. The lowest zero that is sharp, or has little loss, is the plasmon at 13.22 eV.", "For light polarised along a, the ε₂ of the transitions between bands is already over 1 at 0.3 eV, the lowest energy that is looked at, so no onset is given. A clear window, in which it stays under 1 just above the plasmon, is looked for only where the plasmon lies under 5 eV.", "At 633 nm, depending on the polarisation, it reflects 47% along a, 47% along b and 52% along c, a contrast of 5 points.", "The absorption of a small sphere of it in water has no strong, clear peak between 0.5 and 5 eV, but rises to 55 μm² per μm³ by 5 eV. The sphere's plasmon needs ε₁ near −3.5 and a small ε₂.", "From 0.3 eV, the lowest energy that is looked at, to 1.23 eV, ε₁ is negative for one polarisation and positive for another, and that is the widest of several such stretches. But to count as hyperbolic it has to be larger in size than ε₂ in both, and no such range is 0.05 eV wide. Within that stretch it comes nearest at 0.30 eV, where ε is −30 + 55i along a, −3.3 + 64i along b and 52 + 123i along c."]}, "run_times": {"this_property": ["r²SCAN single point with independent-particle optics (29 atoms, 243 k-points, 219 empty bands): 90 min on 16 vCPUs (AMD EPYC)."]}}